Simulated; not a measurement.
{"formula": "LaRu4P12", "space_group": "Im-3", "property": "relaxed structure and ground state", "method": {"name": "vdW-DF3-opt2", "program": "VASP 6.6.1", "in_general": "The crystal is relaxed with density functional theory in VASP, a plane-wave PAW code, using vdW-DF3-opt2, a nonlocal van der Waals functional, with spin. DFT starts from a learned potential's guess (PET-MAD or PET-OMat) where that lies near the starting structure, and from the starting structure too where the guess goes far. A few collinear magnetic orders are tried wherever a moment survives, and the relaxation keeps the starting symmetry unless such an order lowers it. All this is at 0 K, for perfectly ordered crystals, without zero-point energy, spin–orbit coupling or a Hubbard U. VASP gives the energies, forces and stresses, and our own optimiser moves the atoms and the cell, with the stress corrected for the finite cutoff."}, "structure": {"cell": {"a": 8.086}, "sites": [["La", "2a", 0, 0, 0], ["Ru", "8c", 0.25, 0.25, 0.25], ["P", "24g", 0, 0.1445, 0.3576]], "relaxed_in": "vdW-DF3-opt2", "starting_structure": "a calculated one from the Materials Project", "before_relaxation": {"space_group": "Im-3", "cell": {"a": 8.08}, "sites": [["La", "2a", 0, 0, 0], ["Ru", "8c", 0.25, 0.25, 0.25], ["P", "24g", 0, 0.1437, 0.3586]]}}, "values": {"volume_Å3_per_atom": 15.55, "density_g_per_cm3": 5.75, "formation_energy_eV_per_atom": -0.73, "band_gap_eV": 0.0, "magnetic_order": "none"}, "notes_on_the_results": {"notes": ["Relaxed LaRu₄P₁₂: space group Im-3, 17 atoms in the primitive cell, 15.55 Å³ per atom, 5.75 g/cm³", "Neighbours: La has 12 P at 3.12 Å and 8 Ru at 3.50 Å. Ru has 6 P at 2.36 Å and 2 La at 3.50 Å [RuP₆ octahedron, angles 82 to 98°]. P has 2 P at 2.30 and 2.34 Å, 2 Ru at 2.36 Å and 1 La at 3.12 Å.", "Formation energy: −0.730 eV per atom, from double hcp La (space group P6_3/mmc), hcp Ru (space group P6_3/mmc) and black P (space group Cmce; measured enthalpies usually start from red P or else from white P, which lies higher).", "Magnetism: no moments survive from a start with parallel spins.", "Band gap (vdW-DF3-opt2): none, so it is a metal. The density of states at the Fermi level, averaged over about 0.1 eV, is 0.28 per eV per atom."]}, "run_times": {"this_calculation": ["VASP, vdW-DF3-opt2 single point, 2 runs (17 atoms): 42 s (3×3×3 k-mesh, spin-polarised, light settings) and 87 s (6×6×6 k-mesh) on 32 vCPUs (AMD EPYC).", "The learned potential PET-OMat, finite-difference Hessian to precondition DFT's relaxation (17 atoms): 9 s on 4 vCPUs (AMD EPYC).", "VASP, vdW-DF3-opt2 relaxation (17 atoms, 5×5×5 k-mesh, 4 steps): 3.2 min on 32 vCPUs (AMD EPYC).", "VASP, vdW-DF3-opt2 single point with band energies (17 atoms, 6×6×6 k-mesh, bands at 35 k-points): 2.2 min on 32 vCPUs (AMD EPYC).", "Together these used 4.0 vCPU-hours."]}}